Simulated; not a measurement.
{"formula": "Rb2PbCl6", "space_group": "Fm-3m", "property": "phonon spectrum", "method": {"name": "harmonic phonons by finite displacements in r²SCAN+rVV10", "program": "The DFT code for the forces and phonopy 4.13 for the interpolation, with our own scripts for the force constants and sums", "known_error": "In our tests of r²SCAN on insulators without moments, the highest optical frequency at Γ, without any longitudinal shift, was typically 1.3% from the measured one (91 crystals) and the entropy at 298 K 1.2% (62), with nine in ten within about 6 and 4%, but one soft polar mode was 30% too low."}, "notes": ["The force constants are from frozen waves at 6 distinct wavevectors, on a superlattice that is at least 20 Å across.", "The LO–TO splitting is from Born charges and ε∞ found by perturbation theory with r²SCAN.", "The optical frequencies at Γ are without the shift of the longitudinal modes.", "The sums over the modes are given whether or not the crystal survives to each temperature, and leave out anharmonicity and thermal expansion.", "An instability between the calculated wavevectors could be missed, as could a weak one to a uniform strain.", "The Debye temperature is that of a Debye spectrum with the same mean frequency, and can lie far from the usual one, which rests on the sound waves.", "The dispersion's lines are in the reciprocal axes of the conventional cell, and run from Γ up to the wave that doubles the primitive cell. A point with * is interpolated, which is least sure for the lowest branches, and can make a real mode imaginary. At ζ = 0 the longitudinal modes have their shift for that direction.", "The vibrations are calculated without spin–orbit coupling, which can shift them with such heavy atoms.", "The remaining notes are on the crystal's structure and ground state.", "The gap of a halide in r²SCAN+rVV10 is typically 25 to 35% too narrow, by our tests."], "structure": {"cell": {"a": 10.131}, "sites": [["Rb", "8c", 0.25, 0.25, 0.25], ["Pb", "4a", 0, 0, 0], ["Cl", "24e", 0.2499, 0, 0]], "relaxed_in": "r²SCAN+rVV10", "starting_structure": "a measured one from the Crystallography Open Database"}, "values": {"has_imaginary_modes": false, "highest_frequency_cm-1": 298, "optical_frequencies_at_gamma_cm-1": [18, 18, 18, 56, 56, 56, 59, 59, 59, 98, 98, 98, 133, 133, 133, 149, 149, 149, 226, 226, 274, 274, 274, 287], "highest_longitudinal_frequency_at_gamma_cm-1": 292, "frequencies_at_zone_boundary_cm-1": {"X": [22, 41, 41, 47, 47, 51, 60, 62, 62, 71, 78, 78, 102, 102, 102, 132, 132, 132, 132, 140, 152, 226, 267, 276, 276, 279, 279], "L": [28, 28, 44, 44, 53, 53, 60, 60, 64, 64, 64, 67, 86, 105, 105, 128, 128, 140, 140, 145, 152, 241, 241, 267, 267, 280, 298]}, "dispersion_cm-1": {"(ζ, 0, 0)": {"ζ = 0": [0, 0, 0, 18, 18, 18, 56, 56, 56, 59, 59, 70, 98, 98, 98, 133, 133, 149, 149, 149, 151, 226, 226, 274, 274, 287, 292], "ζ = 1/2": [20, 27, 27, 40, 47, 47, 53, 57, 57, 63, 63, 71, 100, 100, 100, 132, 132, 142, 142, 146, 151, 226, 244, 275, 275, 280, 291], "ζ = 1": [22, 41, 41, 47, 47, 51, 60, 62, 62, 71, 78, 78, 102, 102, 102, 132, 132, 132, 132, 140, 152, 226, 267, 276, 276, 279, 279]}, "(ζ, ζ, 0)": {"ζ = 0": [0, 0, 0, 18, 18, 18, 56, 56, 56, 59, 59, 70, 98, 98, 98, 133, 133, 149, 149, 149, 151, 226, 226, 274, 274, 287, 292], "ζ = 1/2": [27, 38, 45, 47, 50, 51, 56, 58, 59, 62, 65, 70, 94, 101, 107, 126, 131, 140, 142, 147, 149, 238, 241, 267, 276, 280, 294], "ζ = 1": [22, 41, 41, 47, 47, 51, 60, 62, 62, 71, 78, 78, 102, 102, 102, 132, 132, 132, 132, 140, 152, 226, 267, 276, 276, 279, 279]}, "(ζ, ζ, ζ)": {"ζ = 0": [0, 0, 0, 18, 18, 18, 56, 56, 56, 59, 59, 70, 98, 98, 98, 133, 133, 149, 149, 149, 151, 226, 226, 274, 274, 287, 292], "ζ = 1/4*": [19, 19, 37, 37, 37, 40, 55, 56, 56, 61, 61, 71, 94, 102, 102, 129, 129, 145, 145, 148, 151, 232, 232, 272, 272, 283, 296], "ζ = 1/2": [28, 28, 44, 44, 53, 53, 60, 60, 64, 64, 64, 67, 86, 105, 105, 128, 128, 140, 140, 145, 152, 241, 241, 267, 267, 280, 298]}}, "density_of_states": {"bin_width_cm-1": 20, "percent_of_modes": [1, 8, 20, 15, 4, 7, 12, 10, 0, 0, 0, 4, 3, 9, 5]}, "mean_frequency_cm-1": 124, "mean_frequency_by_element_cm-1": {"Rb": 56, "Pb": 106, "Cl": 150}, "debye_temperature_of_the_mean_frequency_K": 238, "widest_gap_cm-1": 74, "branch_groups": [{"branches": 12, "range_cm-1": [0, 78], "kinetic_energy_percent": {"Rb": 49, "Cl": 36, "Pb": 15}}, {"branches": 3, "range_cm-1": [86, 107], "kinetic_energy_percent": {"Cl": 98}}, {"branches": 6, "range_cm-1": [126, 152], "kinetic_energy_percent": {"Cl": 88, "Pb": 11}}, {"branches": 6, "range_cm-1": [226, 298], "kinetic_energy_percent": {"Cl": 91}}], "zero_point_energy_meV_per_atom": 23.1, "vibrational_free_energy_meV_per_atom": {"50 K": 21, "100 K": 13, "200 K": -16, "298 K": -56, "600 K": -224, "1000 K": -506}, "vibrational_entropy_J_per_K_mol_atoms": {"50 K": 9.3, "100 K": 20.2, "200 K": 34.8, "298 K": 44.2, "600 K": 61.2, "1000 K": 73.9}, "isochoric_heat_capacity_J_per_K_mol_atoms": {"50 K": 12.5, "100 K": 18.8, "200 K": 22.8, "298 K": 23.9, "600 K": 24.7, "1000 K": 24.8}, "isochoric_specific_heat_at_298_K_J_per_g_K": 0.364, "mean_on_site_force_constant_N_per_m": {"Rb": 17, "Pb": 232, "Cl": 62}, "rms_displacement_along_one_axis_at_298_K_Å": {"Rb": 0.187, "Pb": 0.13, "Cl": 0.193}, "rms_displacement_along_one_axis_at_0_K_Å": {"Rb": 0.061, "Pb": 0.038, "Cl": 0.07}}, "ground_state": {"method": "r²SCAN+rVV10", "program": "dft", "energy_above_hull_meV_per_atom": 0, "magnetic_order": "none"}, "notes_on_the_results": {"notes": ["The zone's boundary is listed only where a wave doubles the cell. The softest mode there has 100% of its kinetic energy on Cl, and moves the atoms mostly across the wavevector. Cl moves furthest."]}, "run_times": {"this_property": ["r²SCAN+rVV10 single point (9 atoms, 128 k-points): 10 s on 4 vCPUs (AMD EPYC).", "r²SCAN+rVV10 single point, 22 runs: from 8 s (9 atoms, 128 k-points) to 39 s (36 atoms, 32 k-points) on 16 vCPUs (AMD EPYC), summing to 8.6 min.", "r²SCAN DFPT permittivity and Born charges with their ground state (9 atoms, 5×5×5 k-mesh, further k-points of its own for the field's response): 11 s on 16 vCPUs (AMD EPYC).", "phonopy, phonon spectrum and thermal properties from given force constants (9 atoms): 3 s on 4 vCPUs (AMD EPYC).", "phonopy, phonon density of states from given force constants (9 atoms): 3 s on 4 vCPUs (AMD EPYC).", "phonopy, phonon dispersion from given force constants (9 atoms): 2 s on 4 vCPUs (AMD EPYC).", "Together these used 2.4 vCPU-hours."]}}